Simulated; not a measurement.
{"series": "In through graphene with no defect, under biaxial tension", "what_changes": "the strain", "about": "These values are gathered from the members' own records, and the series may have further members that aren't given here. A pair of members is compared in the methods that have both. The methods disagree on it if two put it in opposite orders, each by more than any stated margin, and it's otherwise too close to tell if one is within that margin. Signs are counted likewise. A percentage is null where the mean size is within the margin. Agreement between methods doesn't show that they're right.", "quantities": [{"quantity": "the barrier for one neutral atom to pass through, from where it lands on the upper face (0 where it falls into the opening; a low one can hide a deep trap, as it leaves out the energy to get away), in eV", "methods_and_checks": ["Plane-wave PAW DFT in our DFT code, on a neutral, free-standing sheet. r²SCAN+rVV10 (in TaS₂ and NbS₂, rev-vdW-DF2) relaxed the minima and paths, which the learned potential PET-MAD-S 1.6 proposed, and the other functionals are single points at its structures. The barriers are unchecked, as we found no measured one for a metal's passage through a known opening. Against related measurements, mostly on supported sheets or bulk crystals, r²SCAN+rVV10 missed two of our marks. Taking a top under the free atom's energy plus 0.3 eV as passable, it gave 4 of 5 reported outcomes (3 of them inferred with DFT's help), but not the only one that was blocked, Au at bilayer silica. For K on graphene it gave a binding 46% (0.46 eV) stronger, and a height just over 7% lower, than those on graphite, against marks of 25% and 7%. It met our marks on 6 bond lengths in graphene's holes (1.2% off on average; 4 are EXAFS fits of N-doped carbon powders) and on adatoms' sites and magnetism (5 of 6 right, but not Co's site). The search can miss a lower path or minimum. A second one, with other random starts and twice the effort, moved 5 of 58 random cases' barriers by over 0.1 eV: one down by 0.4 eV (53%), and four up by 8 to 14%. Another learned potential led DFT to a barrier over 0.1 eV lower in 2 of 27 (by 4 to 5%), and to such a deeper minimum in 1 of 28 (by 7% of its binding). Cells about twice as large moved 10 barriers by 0.05 eV on average (1.5% of their mean, but 45% of the smallest), and their binding energies by up to 7%, though the cases that depend most on the k-mesh weren't among them. In 4 cases VASP, on the same structures, differed by up to 0.02 eV in the barrier (at most 8%) and up to 0.13 eV in the binding energy (29% of that one)."], "members": [{"member": "0%", "note": "The finer k-mesh moved r²SCAN+rVV10's binding energy from 0.74 to 0.94 eV, so it probably depends on the cell's size too.", "r²SCAN+rVV10": 11.9, "HSE06+rVV10": 12.29, "rev-vdW-DF2": 11.85, "RPBE": 11.73}, {"member": "2%", "note": "The finer k-mesh moved r²SCAN+rVV10's binding energy from 0.94 to 1.13 eV, so it probably depends on the cell's size too.", "r²SCAN+rVV10": 11.42, "HSE06+rVV10": 11.75, "rev-vdW-DF2": 11.36, "RPBE": 11.28}, {"member": "4%", "r²SCAN+rVV10": 10.45, "HSE06+rVV10": 10.64, "rev-vdW-DF2": 10.56, "RPBE": 10.66}, {"member": "6%", "r²SCAN+rVV10": 8.93, "HSE06+rVV10": 8.98, "rev-vdW-DF2": 9.19, "RPBE": 9.41}], "agreement": {"margin": 0.1, "all methods": {"on_each_member's_sign": {"agree": 4, "disagree": 0}, "on_each_pair's_order": {"agree": 6, "disagree": 0}}, "HSE06+rVV10 against r²SCAN+rVV10": {"on_each_member's_sign": {"agree": 4, "disagree": 0}, "on_each_pair's_order": {"agree": 6, "disagree": 0}, "mean_difference": 0.24, "mean_absolute_difference_as_percent_of_the_mean_size": 2.2, "mean_absolute_difference_in_changes_between_members_as_percent_of_their_mean_size": 11.7}, "rev-vdW-DF2 against r²SCAN+rVV10": {"on_each_member's_sign": {"agree": 4, "disagree": 0}, "on_each_pair's_order": {"agree": 6, "disagree": 0}, "mean_difference": 0.065, "mean_absolute_difference_as_percent_of_the_mean_size": 1.1, "mean_absolute_difference_in_changes_between_members_as_percent_of_their_mean_size": 11.3}, "RPBE against r²SCAN+rVV10": {"on_each_member's_sign": {"agree": 4, "disagree": 0}, "on_each_pair's_order": {"agree": 6, "disagree": 0}, "mean_difference": 0.095, "mean_absolute_difference_as_percent_of_the_mean_size": 2.3, "mean_absolute_difference_in_changes_between_members_as_percent_of_their_mean_size": 23.3}}}, {"quantity": "the atom's binding energy in the deepest minimum that was found at the opening with the sheet's atoms in their places, from the free atom (positive where it binds), in eV", "methods_and_checks": ["Plane-wave PAW DFT in our DFT code, on a neutral, free-standing sheet. r²SCAN+rVV10 (in TaS₂ and NbS₂, rev-vdW-DF2) relaxed the minima and paths, which the learned potential PET-MAD-S 1.6 proposed, and the other functionals are single points at its structures. The barriers are unchecked, as we found no measured one for a metal's passage through a known opening. Against related measurements, mostly on supported sheets or bulk crystals, r²SCAN+rVV10 missed two of our marks. Taking a top under the free atom's energy plus 0.3 eV as passable, it gave 4 of 5 reported outcomes (3 of them inferred with DFT's help), but not the only one that was blocked, Au at bilayer silica. For K on graphene it gave a binding 46% (0.46 eV) stronger, and a height just over 7% lower, than those on graphite, against marks of 25% and 7%. It met our marks on 6 bond lengths in graphene's holes (1.2% off on average; 4 are EXAFS fits of N-doped carbon powders) and on adatoms' sites and magnetism (5 of 6 right, but not Co's site). The search can miss a lower path or minimum. A second one, with other random starts and twice the effort, moved 5 of 58 random cases' barriers by over 0.1 eV: one down by 0.4 eV (53%), and four up by 8 to 14%. Another learned potential led DFT to a barrier over 0.1 eV lower in 2 of 27 (by 4 to 5%), and to such a deeper minimum in 1 of 28 (by 7% of its binding). Cells about twice as large moved 10 barriers by 0.05 eV on average (1.5% of their mean, but 45% of the smallest), and their binding energies by up to 7%, though the cases that depend most on the k-mesh weren't among them. In 4 cases VASP, on the same structures, differed by up to 0.02 eV in the barrier (at most 8%) and up to 0.13 eV in the binding energy (29% of that one)."], "members": [{"member": "0%", "note": "The finer k-mesh moved r²SCAN+rVV10's binding energy from 0.74 to 0.94 eV, so it probably depends on the cell's size too.", "r²SCAN+rVV10": 0.94, "HSE06+rVV10": 0.94, "rev-vdW-DF2": 0.94, "RPBE": 0.37}, {"member": "2%", "note": "The finer k-mesh moved r²SCAN+rVV10's binding energy from 0.94 to 1.13 eV, so it probably depends on the cell's size too.", "r²SCAN+rVV10": 1.13, "HSE06+rVV10": 1.13, "rev-vdW-DF2": 1.12, "RPBE": 0.55}, {"member": "4%", "r²SCAN+rVV10": 1.3, "HSE06+rVV10": 1.3, "rev-vdW-DF2": 1.29, "RPBE": 0.73}, {"member": "6%", "r²SCAN+rVV10": 1.46, "HSE06+rVV10": 1.46, "rev-vdW-DF2": 1.44, "RPBE": 0.89}], "agreement": {"margin": 0.1, "all methods": {"on_each_member's_sign": {"agree": 4, "disagree": 0}, "on_each_pair's_order": {"agree": 6, "disagree": 0}}, "HSE06+rVV10 against r²SCAN+rVV10": {"on_each_member's_sign": {"agree": 4, "disagree": 0}, "on_each_pair's_order": {"agree": 6, "disagree": 0}, "mean_difference": 0.0, "mean_absolute_difference_as_percent_of_the_mean_size": 0.0, "mean_absolute_difference_in_changes_between_members_as_percent_of_their_mean_size": 0.0}, "rev-vdW-DF2 against r²SCAN+rVV10": {"on_each_member's_sign": {"agree": 4, "disagree": 0}, "on_each_pair's_order": {"agree": 6, "disagree": 0}, "mean_difference": -0.01, "mean_absolute_difference_as_percent_of_the_mean_size": 0.8, "mean_absolute_difference_in_changes_between_members_as_percent_of_their_mean_size": 3.5}, "RPBE against r²SCAN+rVV10": {"on_each_member's_sign": {"agree": 4, "disagree": 0}, "on_each_pair's_order": {"agree": 6, "disagree": 0}, "mean_difference": -0.573, "mean_absolute_difference_as_percent_of_the_mean_size": 47.4, "mean_absolute_difference_in_changes_between_members_as_percent_of_their_mean_size": 1.7}}}]}